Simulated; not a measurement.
{"formula": "Y4Ti3GeO14", "space_group": "R-3m", "property": "refractive index and optical absorption", "method": {"name": "r²SCAN by independent particles, moved to HSE06's gap, without excitons, local fields, phonons or spin–orbit coupling", "program": "dft", "known_error": "In our tests on 54 crystals with direct gaps over 1.2 eV, it missed the refractive index measured below the gap by 3% on average, while Abbe numbers were about a quarter too high, and absorption near the edge was often only half the measured."}, "notes": ["The onsets share the error of HSE06's gap. In our tests on 35 oxides of early transition metals to which it gave over 4 eV, HSE06's gap was always wider than the measured one, mostly an edge of absorption, by 1.0 eV on average.", "The remaining notes are on the crystal's structure and ground state.", "In a wide-gap oxide of Ti, V, Nb, Ta, Mo or W, the gap in r²SCAN is typically 0 to 15% below the measured edge of absorption, by our tests."], "structure": {"cell": {"a": 7.116, "c": 17.373}, "sites": [["Y", "3a", 0, 0, 0], ["Y", "9d", 0.5, 0, 0.5], ["Ti", "9e", 0.5, 0, 0], ["Ge", "3b", 0, 0, 0.5], ["O", "6c", 0, 0, 0.1255], ["O", "18h", 0.132, 0.868, 0.4435], ["O", "18h", 0.1362, 0.8638, 0.6949]], "relaxed_in": "r²SCAN", "starting_structure": "a guess, made by putting other elements into another crystal's structure, and relaxing or resizing it with learned potentials"}, "values": {"refractive_index_at_long_wavelengths": 2.11, "electronic_permittivity": 4.47, "refractive_index_at_589_nm": 2.17, "refractive_index_at_589_nm_by_polarisation": {"across c": 2.16, "along c": 2.18}, "birefringence_at_long_wavelengths": 0.013, "birefringence_at_589_nm": 0.012, "abbe_number": 29, "onset_of_direct_absorption_at_1_per_μm_eV": 4.75, "onset_above_band_gap_eV": 0.26, "onset_of_direct_absorption_at_10_per_μm_eV": 4.84, "direct_absorption_at_589_nm_per_μm": 0, "efficiency_of_an_ideal_solar_cell_0.5_μm_thick_by_direct_absorption_percent": 0.0}, "ground_state": {"method": "r²SCAN", "program": "dft", "energy_above_hull_meV_per_atom": 6, "magnetic_order": "none"}, "notes_on_the_results": {"notes": ["Every transition is moved up by 1.24 eV, which makes the least direct gap 4.70 eV, as in HSE06. The band gap in HSE06 is 4.49 eV, and without phonons nothing is absorbed between the two.", "The transition across r²SCAN's least direct gap, at Γ, is weak: its Kane energy 2|p|²/m is 0.26 eV, as a mean over polarisations (0.39 across c and 0.00 along c). That is summed over the 2 transitions within about 0.03 eV of the lowest. The first transition at that point whose mean Kane energy is 1 eV or more lies 0.12 eV higher.", "The polarisations' onsets lie close together: their spread, from where one reaches 1 per μm to where all do, is 0.08 eV.", "Up to 12 eV, the mean ε₂, smoothed, has peaks of 5.4 at 6.0 eV and 6.7 at 8.8 eV."]}, "run_times": {"this_property": ["HSE06 single point with band energies (22 atoms, 3×3×3 k-mesh, bands at 3 k-points): 18 s on 16 vCPUs (AMD EPYC).", "r²SCAN single point with independent-particle optics, 2 runs (22 atoms, 4×4×4 k-mesh): 19 s (1 k-point for the optics, 68 empty bands) and 8.1 min (94 empty bands) on 4 vCPUs (AMD EPYC).", "Together these used 38 vCPU-minutes."]}}